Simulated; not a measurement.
{"formula": "TiMnIr2", "space_group": "Fm-3m", "property": "relaxed structure and formation energy", "method": {"name": "r²SCAN", "program": "our DFT code", "known_error": "On magnetic metals in our tests, it missed measured formation enthalpies by 0.08 eV per atom and volumes by 2% on average. Its competing phases and elements may have used any of our builds. Put on one zero, their energies agreed within 0.13 meV per atom in nine of ten, but about one magnetic run in fifty ended in another state."}, "notes": ["A learned potential took the relaxation's first steps, and DFT finished it. No distortion of lower symmetry was looked for, except any that an order of spins or orbitals brings, so the crystal may be unstable against one.", "The values with spin–orbit coupling rest on a further run, with no atom moved and the spins started along c. All the others leave it out. In our tests on six compounds, our DFT code and VASP differed by 0.01 eV per atom on average in the coupling's effect on the formation energy.", "The hull is built from a list of measured and predicted phases of these elements, in the same method. Most of those were relaxed by a learned potential and then loosely by DFT, which in a few left the potential's cell as it was.", "In our tests the cohesive energies of 22 transition metals missed by 0.4 eV per atom on average, and a compound carries its elements' errors in proportion.", "The states at the Fermi level are averaged over about 0.1 eV.", "The formation energy is relative to ω-Ti (lower in r²SCAN than its usual form), antiferromagnetic δ-Mn (lower in r²SCAN than its usual form) and fcc Ir.", "The relaxed crystal is itself among the listed phases, one from the Materials Project.", "r²SCAN can give a metal moments that are too large, or that the real one lacks, and can choose the wrong order."], "caution": "Some of these results are doubtful; see the notes after them.", "structure": {"cell": {"a": 6.142}, "sites": [["Ti", "4a", 0, 0, 0], ["Mn", "4b", 0.5, 0.5, 0.5], ["Ir", "8c", 0.25, 0.25, 0.25]], "relaxed_in": "r²SCAN", "before_relaxation": {"source": "a calculated one from the Alexandria database", "space_group": "Fm-3m", "cell": {"a": 6.167}, "sites": [["Ti", "4a", 0, 0, 0], ["Mn", "4b", 0.5, 0.5, 0.5], ["Ir", "8c", 0.25, 0.25, 0.25]]}}, "values": {"formation_energy_eV_per_atom": -0.777, "energy_above_hull_meV_per_atom": 0, "cohesive_energy_eV_per_atom": 6.32, "band_gap_eV": 0.0, "states_at_fermi_level_per_eV_per_atom": 0.12, "unenhanced_sommerfeld_coefficient_mJ_per_K2_per_mol_of_atoms": 0.28, "density_g_per_cm3": 13.97, "volume_Å3_per_atom": 14.48, "magnetic_order": "ferromagnetic", "kind_of_order_is_decided_in_this_method": true, "net_moment_μB_per_formula_unit": 4.93, "formation_energy_with_spin_orbit_eV_per_atom": -0.763, "band_gap_with_spin_orbit_eV": 0.0, "states_at_fermi_level_with_spin_orbit_per_eV_per_atom": 0.13, "dimensions_of_bonding": 3, "is_polar": false, "nearest_neighbours_Å": {"Mn–Ir": 2.66, "Ti–Ir": 2.66}, "neighbours": {"Ti": "8 Ir at 2.66 Å and 6 Mn at 3.07 Å", "Mn": "8 Ir at 2.66 Å and 6 Ti at 3.07 Å", "Ir": "4 Mn at 2.66 Å, 4 Ti at 2.66 Å and 6 Ir at 3.07 Å"}, "lowest_mixture_of_other_formulas": [{"formula": "Ti5MnIr6", "space_group": "Immm", "share_of_atoms": 0.6, "formation_energy_eV_per_atom": -0.893, "structure_is_by_analogy": true}, {"formula": "MnIr", "space_group": "P4/mmm", "share_of_atoms": 0.4, "formation_energy_eV_per_atom": -0.471, "structure_is_by_analogy": true}], "energy_above_that_mixture_meV_per_atom": -53}, "notes_on_the_results": {"notes": ["Learned potentials relaxed some other structures of this formula and put them higher, and DFT didn't calculate them, so one may still be lower. The nearest is in space group P4/mmm, and is estimated to lie about 40 meV per atom higher.", "Its electrons could fill whole bands, but these overlap the next by at least 1.63 eV."]}, "run_times": {"relaxation_and_ground_state": ["The learned potential PET-OMat, first guess at the structure, which DFT may not use (4 atoms): 7 s on 4 vCPUs (AMD EPYC).", "Our DFT code, r²SCAN single point, 6 runs (spin-polarised): from 5 s (4 atoms, 6×6×6 k-mesh) to 18 s (8 atoms, 512 k-points, light settings) on 4 vCPUs (AMD EPYC), summing to 54 s.", "Our DFT code, r²SCAN single point, 3 runs (spin-polarised): from 10 s to 13 s (both of those: 16 atoms, 256 k-points, light settings) on 16 vCPUs (AMD EPYC), summing to 33 s.", "Our DFT code, r²SCAN relaxation (4 atoms, 9×9×9 k-mesh, spin-polarised, 4 steps): 9 s on 4 vCPUs (AMD EPYC).", "Our DFT code, r²SCAN relaxation, 2 runs (spin-polarised): 11 s (4 atoms, 15×15×15 k-mesh, 5 steps) and 13 s (8 atoms, 864 k-points, 4 steps) on 16 vCPUs (AMD EPYC).", "Our DFT code, r²SCAN single point with band energies (4 atoms, 15×15×15 k-mesh, bands at 132 k-points, spin-polarised): 15 s on 4 vCPUs (AMD EPYC).", "Our DFT code, r²SCAN single point with density of states (4 atoms, 13×13×13 k-mesh, spin-polarised): 9 s on 4 vCPUs (AMD EPYC).", "Our DFT code, r²SCAN+SOC single point with density of states (4 atoms, 13×13×13 k-mesh): 18 s on 16 vCPUs (AMD EPYC).", "Together these used 26 vCPU-minutes."]}}